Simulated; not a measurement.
{"formula": "LaNiZn11", "space_group": "C2/m", "property": "plasma frequency and Fermi velocity", "method": {"name": "r²SCAN", "program": "The DFT code and BoltzTraP2 26.3.1", "known_error": "In our tests on 28 metals, its plasma frequencies missed the measured ones by 13% in the median and were mostly too high, most of all in the magnets Fe and FeSn, at 1.7 and 2.6 times the measured."}, "notes": ["BoltzTraP2 interpolated the bands from 6280 irreducible k-points. The sums over the Fermi surface are at 300 K, without spin–orbit coupling. The plasma frequency is Drude's, unscreened. All electrons are taken to have one mean free path λ, which isn't calculated. Correlations that make electrons heavier are left out."], "values": {"plasma_frequency_eV": 4.58, "rms_fermi_velocity_1e5_m_per_s": 5.94, "resistivity_times_mean_free_path_1e-16_ohm_m2": 15.3, "lowest_plasma_frequency_eV": 4.04, "highest_plasma_frequency_eV": 5.28, "resistivity_times_mean_free_path_along_best_axis_1e-16_ohm_m2": 12.9, "resistivity_times_mean_free_path_along_worst_axis_1e-16_ohm_m2": 17.3}, "structure": {"cell": {"a": 4.979, "b": 12.622, "c": 6.791, "beta": 111.05}, "sites": [["La", "2a", 0, 0, 0], ["Ni", "2d", 0, 0.5, 0.5], ["Zn", "2c", 0, 0, 0.5], ["Zn", "4e", 0.25, 0.25, 0], ["Zn", "8j", 0.1091, 0.3889, 0.2319], ["Zn", "8j", 0.1942, 0.1743, 0.3613]], "relaxed_in": "r²SCAN", "starting_structure": "a calculated one from the Alexandria database"}, "ground_state": {"method": "r²SCAN", "program": "dft", "energy_above_hull_meV_per_atom": 63, "magnetic_order": "none"}, "notes_on_the_results": {"notes": ["The plasma frequency is 5.28 eV at 3° from a, 4.33 at 3° from the normal to the ab plane and 4.04 along b, with a root mean square of 4.58. On their own k-mesh, these sums have 0.35 states per eV and atom at the Fermi level.", "The resistivity times λ is 12.9 × 10⁻¹⁶ Ω m² at 8° from a, 16.4 at 8° from the normal to the ab plane and 17.3 along b, with a harmonic mean of 15.3."]}, "run_times": {"this_property": ["r²SCAN single point with band energies, 12 runs (13 atoms, 240 k-points): from 15 s (bands at 125 k-points) to 68 s (bands at 2,093 k-points) on 16 vCPUs (AMD EPYC), summing to 7.7 min.", "BoltzTraP2, band interpolation and Boltzmann transport, 4 runs (13 atoms, 7 bands): from 6 s (125 irreducible k-points) to 34 s (2,367 irreducible k-points) on 4 vCPUs (AMD EPYC), summing to 55 s.", "BoltzTraP2, band interpolation and Boltzmann transport (13 atoms, 7 bands, 6,280 irreducible k-points): 1.8 min on 32 vCPUs (AMD EPYC).", "Together these used 3.1 vCPU-hours."]}}